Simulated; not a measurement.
{"material": "amorphous SiO₂/largely crystalline HfO₂ with an oxide layer of La, at 3.6×10¹⁴ cations/cm²", "family": "thinner and thicker dipole layers between amorphous silica and largely crystalline hafnia", "design": {"dopant": "La", "codopant": null, "share": 50, "cations": 4}, "added_cations_1e14_per_cm2": {"La": 3.63}, "method": "Learned potentials made this structure. NEP89 quenched the two films, and PET-MAD relaxed them, and then, with every mass set to 25 u, melted the middle of the stack at 5000 K, held it at 3200 K for 4.5 ps, cooled it to 1400 K in 9 ps and then to 100 K, and relaxed it. r²SCAN at 500 eV (PAW, Γ point, dipole correction) then relaxed it for up to 12 steps, towards 0.12 eV/Å. Atoms tagged 0 stayed where the potentials put them, and those tagged 2 moved as one body. The undoped stacks' and crystalline oxides' values were calculated beforehand in the DFT code, with the same PAW files. A threshold shift is the vacuum step of a blank, which is the same stack with a layer of HfO₂, less this stack's. The blank's layer has as many cations as this one. What HSE06 adds to the blank is taken from a blank with eight. No cell was tested for whether bonds still join the silica to the hafnia.", "check_against_measurements": "At this dose the method failed its check. With La, Al and Y, mean shifts from the blank were 0.165 V off, where predicting no shift gives 0.166, though the three came out in the measured order. From the stack with no layer, which wasn't the check's zero, they were 0.05 V off. The measured values were interpolated or scaled from other doses, and the other elements and quantities are unchecked at this one. Measured with La alone, in other stacks: −55 mV for each 10¹⁴/cm² (Suarez-Segovia et al., IEEE Electron Device Letters), and −0.35 V from a cap of unknown dose (Sato et al., VLSI Symposium 2008).", "limits": "There is no silicon channel, gate metal or fixed charge, and the layer was put at the interface by hand. The potentials have no explicit long-range electrostatics. PET-MAD's energies favour large dipoles more than r²SCAN's do, so it probably exaggerates differences between layers. The slab's free faces can set its gap. The melt's height is fixed by an assumed volume for each oxide, which the added thickness mostly repeats.", "note": "This is one small glass. Its step scatters from glass to glass by 0.6 to 1.2 V, depending on the layer, so only the mean of many is a prediction. A state's shares are as the DFT code divides it among the atoms, and another division would give other shares.", "zero_of_the_shifts": "The blank only adds HfO₂ to HfO₂, which should shift nothing, yet its vacuum step lies 0.21 ± 0.05 V from that of the stack with no layer, for an unknown cause. So the zero of these shifts is unsure by about that much, and those from the blank were mostly more negative than the measured ones.", "threshold_shift_of_all_cells_V": {"mean": -0.358, "standard_error": 0.069, "cells": 128, "mean_from_the_stack_with_no_layer": -0.145}, "r2SCAN": {"vacuum_step_hafnia_less_silica_eV": -1.165, "slab_gap_eV": 4.239, "highest_filled_state_shares": {"O": 0.93, "Si": 0.05, "Hf": 0.0, "La": 0.02}, "lowest_empty_state_shares": {"O": 0.42, "Si": 0.0, "Hf": 0.56, "La": 0.02}, "threshold_shift_V": 0.166, "largest_force_left_eV_per_angstrom": 0.967, "dopants": {"La": {"effective_coordination_number": 5.24, "oxygen_bond_angstrom": 2.421, "share_of_its_oxygens_on_Si": 0.41, "share_of_its_oxygens_on_Hf": 0.65}}, "Si_O_Si_bridges": 43, "oxygens_on_one_Si": 10, "O_O_bonds": 0}, "structure_from_the_learned_potentials": {"cell_angstrom": [10.5, 10.5, 28.0], "elements": "O O Si O O O O Si Si O O Si O O O Si O O Si Si Si O O Si O O O Si O O Si Si O O O O O Si Si O O O Si Si O O Si O O Si O O O O O O O O O Si O Si Si O O O O Si Si O O Si O Hf O Hf O Hf Hf O O Hf Hf O O O O Hf O O O O O O O Hf O Hf O Hf O Hf O O Hf O O Hf O O O Hf O Hf O O O O O Hf O O O Hf O O O O Hf Hf O Hf Hf Hf O O O Hf O O O O O Hf La La O O O O O O La La", "tags": "0111010001010011100100100000110011000100101011101110101000011010111101111122111211212222112221121111121221112222222211111211121212211212222112221111111111", "positions_angstrom": [[2.293, 9.936, 7.177], [4.83, 8.668, 12.582], [6.013, 5.005, 13.912], [3.028, 4.93, 11.024], [10.026, 10.475, 7.382], [9.26, 5.942, 11.94], [7.614, 9.796, 6.073], [3.198, 8.731, 6.583], [0.568, 2.601, 8.65], [3.667, 0.75, 14.187], [9.346, 1.275, 5.285], [3.911, 2.126, 11.458], [1.461, 1.271, 8.658], [9.196, 4.045, 5.417], [5.455, 2.518, 11.888], [6.563, 6.044, 9.792], [8.24, 0.264, 17.408], [6.15, 9.936, 8.229], [1.002, 10.329, 8.077], [6.807, 3.384, 11.581], [3.392, 6.002, 7.459], [3.493, 7.612, 7.736], [7.103, 4.127, 13.047], [0.441, 7.893, 5.782], [5.853, 1.203, 6.267], [0.282, 7.858, 7.424], [1.754, 5.787, 7.525], [6.083, 5.442, 6.724], [7.972, 6.822, 9.883], [6.3, 0.154, 10.849], [0.398, 6.431, 8.234], [9.341, 2.633, 6.206], [6.645, 4.506, 10.398], [3.732, 2.672, 9.949], [2.081, 8.043, 5.51], [0.166, 2.857, 7.108], [4.703, 9.292, 6.101], [3.006, 4.073, 9.65], [6.062, 10.117, 6.612], [10.09, 9.16, 5.201], [2.301, 8.757, 14.392], [6.029, 2.026, 8.728], [0.771, 8.658, 13.772], [9.2, 10.286, 5.977], [0.852, 9.512, 9.508], [1.492, 3.816, 9.183], [0.168, 9.632, 10.972], [9.614, 5.577, 7.639], [3.466, 0.597, 11.422], [3.153, 4.693, 12.676], [9.859, 2.554, 9.701], [6.267, 6.156, 8.167], [10.346, 9.849, 14.265], [4.55, 5.86, 6.258], [3.556, 6.43, 12.806], [10.116, 6.56, 5.271], [7.469, 5.895, 5.951], [5.995, 3.833, 6.728], [8.076, 2.392, 7.186], [6.174, 0.543, 9.398], [0.381, 7.131, 14.017], [9.087, 5.544, 6.062], [9.623, 2.151, 11.275], [3.85, 4.76, 8.429], [6.095, 6.52, 13.364], [9.536, 8.497, 11.141], [5.451, 6.767, 10.767], [9.35, 6.939, 10.722], [6.465, 2.39, 7.21], [8.008, 2.368, 11.357], [0.186, 6.582, 9.802], [4.981, 7.102, 12.301], [6.536, 10.082, 19.154], [9.953, 3.451, 17.267], [4.714, 0.565, 20.789], [8.206, 1.827, 22.368], [1.348, 4.21, 16.832], [1.346, 8.559, 18.444], [1.505, 5.466, 18.486], [6.452, 2.978, 22.797], [9.079, 4.937, 16.165], [3.317, 9.824, 12.914], [9.952, 4.413, 21.266], [7.912, 1.483, 14.607], [4.713, 5.815, 20.784], [9.959, 0.537, 22.742], [1.202, 0.571, 20.785], [4.708, 7.075, 22.365], [3.79, 5.724, 17.137], [10.054, 0.568, 11.326], [9.961, 8.228, 22.795], [8.209, 8.543, 20.982], [4.71, 8.542, 20.977], [7.762, 9.193, 15.529], [2.803, 9.838, 19.22], [4.706, 1.827, 22.368], [5.824, 4.786, 18.603], [7.797, 1.469, 18.855], [4.546, 4.386, 13.65], [7.32, 5.17, 17.146], [6.9, 7.063, 17.635], [1.203, 1.828, 22.367], [10.331, 2.98, 12.444], [1.203, 3.295, 20.976], [1.205, 7.078, 22.362], [5.442, 0.095, 16.668], [4.82, 8.557, 17.96], [4.641, 6.681, 18.645], [6.462, 0.537, 22.74], [4.706, 3.289, 20.973], [2.955, 5.785, 22.728], [9.958, 9.665, 21.269], [8.201, 5.821, 20.785], [2.954, 4.408, 21.263], [8.203, 3.294, 20.978], [1.197, 5.818, 20.782], [2.726, 7.122, 19.146], [0.997, 7.015, 17.22], [10.454, 1.953, 15.962], [9.069, 0.265, 15.482], [2.995, 4.321, 19.207], [2.956, 8.225, 22.794], [5.744, 2.003, 18.593], [1.175, 0.895, 18.696], [10.248, 4.636, 18.987], [6.456, 5.786, 22.741], [10.331, 9.626, 19.201], [6.456, 8.227, 22.799], [4.338, 3.404, 18.001], [6.461, 9.661, 21.271], [8.214, 0.57, 20.787], [4.591, 0.19, 18.528], [6.807, 9.108, 17.215], [6.454, 4.412, 21.268], [6.354, 4.822, 15.471], [9.953, 2.979, 22.795], [2.956, 0.536, 22.736], [8.207, 7.075, 22.369], [2.955, 2.977, 22.793], [9.955, 1.917, 18.744], [3.059, 1.722, 18.352], [1.208, 8.545, 20.971], [9.952, 5.787, 22.738], [2.959, 9.661, 21.268], [9.841, 4.884, 13.699], [2.121, 2.453, 14.956], [1.92, 4.727, 13.823], [7.93, 3.267, 17.815], [1.311, 10.114, 17.186], [1.273, 9.21, 12.189], [2.967, 2.948, 12.512], [4.123, 2.916, 16.11], [2.475, 6.513, 15.296], [5.735, 1.622, 14.903]]}, "structure_after_r2SCAN": {"cell_angstrom": [10.5, 10.5, 28.0], "elements": "O O Si O O O O Si Si O O Si O O O Si O O Si Si Si O O Si O O O Si O O Si Si O O O O O Si Si O O O Si Si O O Si O O Si O O O O O O O O O Si O Si Si O O O O Si Si O O Si O Hf O Hf O Hf Hf O O Hf Hf O O O O Hf O O O O O O O Hf O Hf O Hf O Hf O O Hf O O Hf O O O Hf O Hf O O O O O Hf O O O Hf O O O O Hf Hf O Hf Hf Hf O O O Hf O O O O O Hf La La O O O O O O La La", "tags": "0111010001010011100100100000110011000100101011101110101000011010111101111122111211212222112221121111121221112222222211111211121212211212222112221111111111", "positions_angstrom": [[2.293, 9.936, 7.177], [4.934, 8.766, 12.422], [6.156, 5.164, 13.844], [3.034, 4.983, 10.992], [10.026, 10.475, 7.382], [9.301, 5.866, 11.932], [7.614, 9.796, 6.073], [3.198, 8.731, 6.583], [0.568, 2.601, 8.65], [4.069, 0.827, 14.08], [9.346, 1.275, 5.285], [3.984, 2.188, 11.43], [1.461, 1.271, 8.658], [9.196, 4.045, 5.417], [5.541, 2.553, 11.812], [6.631, 6.072, 9.757], [8.898, 0.739, 17.207], [6.15, 9.936, 8.229], [1.002, 10.329, 8.077], [6.874, 3.44, 11.512], [3.392, 6.002, 7.459], [3.493, 7.612, 7.736], [7.123, 4.194, 12.955], [0.441, 7.893, 5.782], [5.853, 1.203, 6.267], [0.282, 7.858, 7.424], [1.754, 5.787, 7.525], [6.083, 5.442, 6.724], [8.032, 6.856, 9.884], [6.367, 0.169, 10.842], [0.398, 6.431, 8.234], [9.341, 2.633, 6.206], [6.731, 4.522, 10.311], [3.757, 2.72, 9.929], [2.081, 8.043, 5.51], [0.166, 2.857, 7.108], [4.703, 9.292, 6.101], [2.993, 4.095, 9.644], [6.062, 10.117, 6.612], [10.09, 9.16, 5.201], [2.48, 8.914, 14.355], [6.029, 2.026, 8.728], [0.926, 8.809, 13.766], [9.2, 10.286, 5.977], [0.87, 9.491, 9.492], [1.472, 3.817, 9.208], [0.213, 9.612, 10.968], [9.614, 5.577, 7.639], [3.475, 0.682, 11.365], [3.257, 4.798, 12.632], [9.797, 2.508, 9.611], [6.267, 6.156, 8.167], [10.601, 10.058, 14.343], [4.55, 5.86, 6.258], [3.636, 6.542, 12.689], [10.116, 6.56, 5.271], [7.469, 5.895, 5.951], [5.995, 3.833, 6.728], [8.076, 2.392, 7.186], [6.192, 0.545, 9.394], [0.533, 7.289, 13.972], [9.087, 5.544, 6.062], [9.661, 2.109, 11.19], [3.85, 4.76, 8.429], [6.203, 6.646, 13.21], [9.631, 8.443, 11.211], [5.473, 6.794, 10.656], [9.406, 6.902, 10.753], [6.465, 2.39, 7.21], [8.064, 2.388, 11.396], [0.225, 6.561, 9.802], [5.059, 7.193, 12.178], [7.212, 10.64, 18.97], [10.573, 4.016, 17.186], [5.399, 1.139, 20.635], [8.891, 2.401, 22.214], [1.999, 4.711, 16.825], [2.071, 9.196, 18.045], [2.111, 6.054, 18.429], [7.137, 3.552, 22.643], [9.677, 5.375, 15.986], [3.479, 9.936, 12.871], [10.637, 4.987, 21.112], [8.561, 2.343, 14.478], [5.398, 6.389, 20.63], [10.644, 1.11, 22.588], [1.887, 1.144, 20.631], [5.393, 7.648, 22.211], [4.394, 6.236, 16.864], [9.994, 0.514, 11.255], [10.646, 8.802, 22.641], [8.894, 9.117, 20.828], [5.395, 9.116, 20.823], [7.836, 10.305, 15.135], [3.457, 10.423, 19.053], [5.391, 2.401, 22.214], [6.465, 5.373, 18.371], [8.449, 1.999, 18.67], [4.645, 4.584, 13.673], [7.887, 5.679, 16.864], [7.612, 7.629, 17.154], [1.888, 2.402, 22.213], [10.534, 2.904, 12.246], [1.888, 3.868, 20.822], [1.89, 7.652, 22.208], [5.912, 0.61, 16.6], [5.524, 9.049, 17.886], [5.204, 7.151, 18.418], [7.147, 1.111, 22.586], [5.39, 3.863, 20.819], [3.64, 6.359, 22.573], [10.643, 10.239, 21.115], [8.886, 6.394, 20.631], [3.639, 4.982, 21.109], [8.888, 3.867, 20.824], [1.882, 6.392, 20.628], [3.339, 7.739, 18.895], [1.5, 7.523, 17.121], [10.996, 2.543, 15.782], [9.602, 0.986, 15.304], [3.739, 5.008, 19.038], [3.641, 8.799, 22.639], [6.403, 2.57, 18.453], [1.854, 1.49, 18.588], [10.862, 5.181, 18.904], [7.141, 6.359, 22.587], [11.129, 10.194, 18.962], [7.141, 8.801, 22.645], [4.998, 3.935, 17.756], [7.146, 10.234, 21.117], [8.899, 1.144, 20.633], [5.238, 0.784, 18.45], [7.344, 9.67, 17.007], [7.139, 4.986, 21.114], [6.795, 5.183, 15.316], [10.638, 3.553, 22.641], [3.641, 1.11, 22.582], [8.892, 7.649, 22.215], [3.64, 3.551, 22.639], [10.597, 2.437, 18.599], [3.713, 2.357, 18.286], [1.893, 9.119, 20.817], [10.637, 6.36, 22.583], [3.644, 10.235, 21.114], [10.016, 4.671, 13.61], [2.833, 2.605, 15.057], [2.035, 4.814, 13.757], [8.565, 3.804, 17.7], [2.122, 10.87, 16.916], [1.365, 9.331, 12.17], [3.139, 3.043, 12.526], [4.875, 3.159, 15.954], [2.663, 6.625, 15.149], [6.403, 1.463, 14.504]]}, "run_times": ["melt and quench of 2 cells with the learned potential PET-MAD, 64 runs (154 atoms): 1,943 to 4,357 s each on 4 vCPUs (AMD EPYC, Intel Xeon).", "r²SCAN relaxation, 128 runs (154 atoms): 103 to 865 s each on 16 vCPUs (AMD EPYC, Intel Xeon).", "HSE06 single point, 4 runs (154 atoms): 361 to 417 s each on 16 vCPUs (AMD EPYC)."]}